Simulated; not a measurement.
{"formula": "La2PdCu", "space_group": "Amm2", "property": "surface energy and work function", "of": {"face": "(0 0 1)", "terminations": ["La, with Pd at 0.67 Å beneath it as cut", "La, with Cu at 0.66 Å beneath it as cut"]}, "method": {"name": "r²SCAN on a slab", "program": "dft", "known_error": "In our r²SCAN tests, work functions were 0.2 eV too low on average and up to 0.7 (37 faces of 16 crystals), and five elements' mean surface energies within 21% of measurement; compounds' are untested."}, "notes": ["The surface stress is rough: in our test on one face of a metal, it went from 0.8 to 1.9 N/m with the mesh and the thickness.", "The cut breaks 21.7 La–La (3.97 Å), 5.4 La–Cu (3.20 Å) and 5.4 La–Pd (3.21 Å) bonds per nm², for the two new faces together.", "The slab's two sides differ, so its energy and stress are their means, and any pair of numbers is in the order of the terminations.", "The slab is bare and stoichiometric. A learned potential (PET-OMat) chose its cut and starting positions, from which r²SCAN relaxed it, with its middle held. A reconstruction may have been missed, and no other thickness was tried."], "structure": {"cell": {"a": 4.638, "b": 3.982, "c": 11.05}, "sites": [["La", "2a", 0, 0, 0], ["La", "2b", 0.5, 0, 0.2704], ["Pd", "2a", 0, 0, 0.7096], ["Cu", "2b", 0.5, 0, 0.56]], "relaxed_in": "r²SCAN", "starting_structure": "a calculated one from the Open Quantum Materials Database", "slab": {"atoms": 12, "thickness_A": 16.6, "surface_cell": {"a": 3.98, "b": 4.64, "gamma": 90.0}}}, "values": {"mean_surface_energy_J_per_m2": 0.69, "work_function_eV": [2.7, 2.52], "mean_tensile_surface_stress_averaged_over_directions_N_per_m": 1.2, "outer_atoms_move_out_from_slab_middle_A": [{"La": -0.02}, {"La": -0.02}]}, "ground_state": {"method": "r²SCAN", "program": "dft", "energy_above_hull_meV_per_atom": 16, "magnetic_order": "none"}, "run_times": {"this_property": ["The learned potential PET-OMat, first guess at the structure, which DFT may not use (4 atoms): 7 s on 4 vCPUs (AMD EPYC).", "The learned potential PET-OMat, screening and relaxations of candidate slabs, 3 runs (at most 112 atoms): from 28 s (1 face) to 89 s (13 faces) on 16 vCPUs, summing to 2.7 min.", "r²SCAN relaxation in a fixed cell, 4 runs (cell with vacuum): from 34 s (12 atoms, 80 k-points, 5 steps) to 5.1 min (32 atoms, 32 k-points, 6 steps) on 16 vCPUs (Intel Xeon), summing to 7.3 min.", "r²SCAN single point, 5 runs: from 40 s (12 atoms, 168 k-points, cell with vacuum) to 2.4 min (32 atoms, 60 k-points, cell with vacuum) on 16 vCPUs (Intel Xeon), summing to 6.0 min.", "r²SCAN single point, 3 runs (4 atoms): from 61 s (14×14×14 k-mesh) to 1.8 min (2,016 k-points) on 4 vCPUs (Intel Xeon), summing to 4.2 min.", "Together these used 4.6 vCPU-hours.", "These runs were for 4 cuts of its faces together."]}}